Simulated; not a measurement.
{"formula": "MnGeO", "space_group": "Imm2", "property": "magnetic ground state among collinear orders", "method": {"name": "r²SCAN", "program": "dft", "known_error": "On oxides and halides that come out as metals without a U in our tests, it told rightly whether a magnet has a net moment or is an antiferromagnet in 25 of 44, and gave moments to 32 of 38 that have no magnetic order. Its competing phases and elements may have used one too. Put on one zero, their energies agreed within 0.13 meV per atom in nine of ten, but about one magnetic run in fifty ended in another state."}, "notes": ["The moments are spins alone, and a site's is that within a sphere whose radius is about 0.4 of its atom's shortest bond.", "A label such as Mn1 counts that element's sites, in the structure's order.", "Without a U, r²SCAN can turn an insulating oxide or halide with moments into a metal.", "r²SCAN can give a metal moments that are too large, or that the real one lacks, and can choose the wrong order.", "r²SCAN's large moments on Mn made several metals' volumes over 5% too large in our tests."], "caution": "Some of these results are doubtful; see the notes after them.", "structure": {"cell": {"a": 3.402, "b": 4.097, "c": 12.266}, "sites": [["Mn", "2a", 0, 0, 0], ["Mn", "2a", 0, 0, 0.3804], ["Ge", "2b", 0, 0.5, 0.1645], ["Ge", "2b", 0, 0.5, 0.6997], ["O", "2b", 0, 0.5, 0.0008], ["O", "2b", 0, 0.5, 0.4076]], "relaxed_in": "r²SCAN", "starting_structure": "a calculated one from the Alexandria database"}, "values": {"magnetic_order": "antiferromagnetic", "kind_of_order_is_decided_in_this_method": true, "net_moment_μB_per_formula_unit": 0.0, "site_moments_μB": {"Mn1": [3.74, -3.74], "Mn2": [3.89, -3.89], "O1": [0.05, -0.05], "O2": [0.05, -0.05]}, "list_of_orders": [{"order": "spins opposed in all of the Mn1–Mn2 pairs at 3.06 Å, none of the Mn1–Mn1 pairs at 3.43 Å, none at 4.12 Å, none of the Mn2–Mn2 pairs at 4.12 Å and none of the Mn1–Mn2 pairs at 4.60 Å", "energy_meV_per_magnetic_atom": -15.4}, {"order": "the ground state's order (spins opposed in half of the Mn1–Mn2 pairs at 3.06 Å, all of the Mn1–Mn1 pairs at 3.43 Å, none at 4.12 Å, none of the Mn2–Mn2 pairs at 4.12 Å and all of the Mn1–Mn2 pairs at 4.60 Å)", "energy_meV_per_magnetic_atom": -14.7}, {"order": "parallel spins", "energy_meV_per_magnetic_atom": 0}, {"order": "spins opposed in half of the Mn1–Mn2 pairs at 3.06 Å, none of the Mn1–Mn1 pairs at 3.43 Å, all at 4.12 Å, all of the Mn2–Mn2 pairs at 4.12 Å and none of the Mn1–Mn2 pairs at 4.60 Å", "energy_meV_per_magnetic_atom": 19.8}]}, "ground_state": {"method": "r²SCAN", "program": "dft", "energy_above_hull_meV_per_atom": 281}, "notes_on_the_results": {"notes": ["By their coarse meshes of k-points, the list's energies can be several meV off.", "Spins are opposed in half of the Mn1–Mn2 pairs at 3.04 Å and in all of the Mn1–Mn1 pairs at 3.40 Å. The spins form (101) layers 1.2 to 2.0 Å apart, two up and two down. The pairs that O bridges at over 140° are Mn–O–Mn at 4.10 Å (162 to 179°), all parallel.", "This is the lowest state found from ten collinear starts. The list's distances and energies, per Mn, are from rougher runs with fewer k-points, on the structure relaxed from parallel spins. With the two compared states relaxed and with the full k-points, this state lies 29 meV per Mn below parallel spins. The order that is lowest in the list has no final run to set against this one, so the pattern of the opposed spins is in doubt. The list leaves out further states, from +27 up.", "In its magnetic order, a distortion strains the crystal by up to 1.0% and shifts atoms by up to 0.06 Å, which is averaged out in the structure that is given."]}}